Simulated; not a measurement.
{"formula": "CsHg2InCl4", "space_group": "P1", "property": "effective masses", "method": {"name": "r²SCAN+rVV10 without spin–orbit coupling or phonons, as the bare bands' conductivity masses, averaged over each edge's carriers at 300 K", "program": "The DFT code and BoltzTraP2 26.3.1", "known_error": "In our tests against HSE06 with spin–orbit coupling, r²SCAN's mean masses were 8% off for the electrons of 12 semiconductors and 13% off for the holes of nine, which were mostly too light."}, "notes": ["A carrier's mass is the harmonic mean over directions.", "The distance to the next band is the least at one k-point, among the states within 0.1 eV of the edge.", "Spin–orbit coupling on its heavy atoms can change the masses markedly.", "Coordinates of k are in the reciprocal axes of the conventional cell.", "The remaining notes are on the crystal's structure and ground state.", "The gap of a halide in r²SCAN+rVV10 is typically 25 to 35% too narrow, by our tests."], "caution": "The crystal's structure or ground state is in some doubt; see the notes after the results.", "values": {"electron_mass_mₑ": 1.2, "electron_masses_by_direction_mₑ": {"at 6° from a": 0.82, "at 19° from [011]": 1.3, "at 11° from [01−1]": 2.4}, "electron_density_of_states_mass_mₑ": 2.2, "effective_density_of_conduction_states_at_300_K_per_cm3": 7.9e+19, "conduction_bottom_at": "near k = (0.17, 0.33, 0)", "distance_to_the_next_conduction_band_eV": 0.87, "hole_mass_mₑ": 1.2, "hole_masses_by_direction_mₑ": {"at 6° from a": 0.51, "at 18° from the normal to the ab plane": 2.7, "at 20° from b": 8.1}, "hole_density_of_states_mass_mₑ": 1.8, "effective_density_of_valence_states_at_300_K_per_cm3": 5.9e+19, "valence_top_at": "Γ", "distance_to_the_next_valence_band_eV": 1.36}, "structure": {"cell": {"a": 6.214, "b": 6.649, "c": 6.528, "alpha": 100.96, "beta": 101.24, "gamma": 97.21}, "sites": [["Cs", "1a", 0, 0, 0], ["Hg", "1a", 0.1387, 0.5961, 0.3316], ["Hg", "1a", 0.6757, 0.8081, 0.4154], ["In", "1a", 0.5166, 0.3927, 0.8202], ["Cl", "1a", 0.2536, 0.1324, 0.5622], ["Cl", "1a", 0.4319, 0.7347, 0.8704], ["Cl", "1a", 0.5551, 0.2713, 0.1447], ["Cl", "1a", 0.8746, 0.4277, 0.7417]], "relaxed_in": "r²SCAN+rVV10", "starting_structure": "a calculated one from the Alexandria database"}, "ground_state": {"method": "r²SCAN+rVV10", "program": "dft", "energy_above_hull_meV_per_atom": 134, "magnetic_order": "none"}, "notes_on_the_results": {"notes": ["The remaining notes are on the crystal's structure and ground state.", "The crystal's relaxation moved far from the starting structure."]}, "run_times": {"this_property": ["r²SCAN+rVV10 single point with band energies, 5 runs (8 atoms, 48 k-points): from 21 s (bands at 287 k-points) to 41 s (bands at 269 k-points) on 16 vCPUs (Intel Xeon), summing to 2.3 min.", "r²SCAN+rVV10 single point with band energies (8 atoms, 48 k-points, bands at 1 k-point): 26 s on 4 vCPUs (Intel Xeon).", "BoltzTraP2, band interpolation and Boltzmann transport (8 atoms, 2 bands, 638 irreducible k-points): 7 s on 4 vCPUs (Intel Xeon).", "Together these used 40 vCPU-minutes."]}}